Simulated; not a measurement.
{"formula": "Mg9Sn5", "space_group": "R-3", "property": "a calculation that gave no result", "of": {"calculation": "the study of a defect", "settings": {"put": "vacancy", "on": "Mg", "light": true}}, "method": {"name": "the study of a defect, for the crystal as relaxed in r²SCAN", "program": "dft"}, "caution": "The crystal's structure or ground state is in some doubt; see the notes after the results.", "structure": {"cell": {"a": 13.19, "c": 13.382}, "sites": [["Mg", "18f", 0.0729, 0.2385, 0.083], ["Mg", "18f", 0.078, 0.239, 0.4152], ["Mg", "18f", 0.0786, 0.2254, 0.7514], ["Sn", "6c", 0, 0, 0.134], ["Sn", "6c", 0, 0, 0.3646], ["Sn", "18f", 0.0005, 0.3386, 0.2499]], "relaxed_in": "r²SCAN", "starting_structure": "a calculated one from the Materials Project"}, "ground_state": {"method": "r²SCAN", "program": "dft", "energy_above_hull_meV_per_atom": 42, "magnetic_order": "none"}, "notes_on_the_results": {"notes": ["The crystal has no gap in HSE06, so its defects have no levels.", "The remaining notes are on the crystal's structure and ground state.", "The crystal's relaxation began in space group R3 with 28 atoms in the primitive cell, and ended within 0.03 Å of the higher symmetry of space group R-3.", "The ground state's bands, in r²SCAN, touch or overlap only slightly, and that functional can close a real gap."]}, "run_times": {"this_calculation": ["r²SCAN single point (28 atoms, 3×3×3 k-mesh): 13 s on 4 vCPUs (AMD EPYC).", "r²SCAN single point (28 atoms, 81 k-points): 10 s on 16 vCPUs (AMD EPYC).", "HSE06 single point with band energies (28 atoms, 3×3×3 k-mesh, bands at 4 k-points): 4.7 min on 32 vCPUs (Intel Xeon).", "Together these used 2.6 vCPU-hours."]}}